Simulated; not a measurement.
{"formula": "Ca2MgIrO6", "space_group": "P2_1/c", "property": "dielectric response", "method": {"name": "r²SCAN finite displacements for the vibrations and the Born charges, by forces and Berry phases, and HSE06 perturbation theory for the electronic permittivity, at 0 K, in its magnetic order and averaged over that order's domains", "program": "dft", "known_error": "In our tests of this method on magnetic insulators in which HSE06 gave a value, most of them with a U, the electronic permittivity was typically 5% from the measured one (12 crystals, whose mean errors reached 10%), and the static one typically 7% (15, many measured at room temperature, whose mean errors reached 21%), but no tested crystal had a moment on a 4d or 5d metal."}, "notes": ["Perturbation theory here doesn't take r²SCAN with spin, so the electronic permittivity is HSE06's, on the same structure.", "The indices and the reflectance, at normal incidence, hold well below the gap and above the vibrations, and the polarisability is by Clausius and Mossotti's relation. A single permittivity is a mean over directions, and the single index and the reflectance follow from the mean electronic permittivity. The principal indices are listed lowest first, and the birefringence is their spread.", "Tensors have x along a and y in the plane of a and b, and a Born tensor is that of the atom at its site's listed position, with a row for each direction of the field. An element's sites are numbered in the structure's order.", "The listed frequencies are harmonic, at Γ and transverse, with each degenerate set given once. Stability away from Γ wasn't calculated.", "The remaining notes are on the crystal's structure and ground state.", "The ground state's band edges weren't searched for again with spin–orbit coupling, so its gap with that may be too wide. The ground state's two gaps alone don't show whether spin–orbit coupling has inverted the bands.", "The magnetic orders were compared without spin–orbit coupling, which is strong on Ir, and can change which is lowest.", "r²SCAN can choose the wrong magnetic order, or give one to a crystal that really has none."], "caution": "Some of these results are doubtful; see the notes after them.", "structure": {"cell": {"a": 5.384, "b": 5.546, "c": 9.377, "beta": 125.02}, "sites": [["Ca", "4e", 0.2614, 0.0548, 0.7486], ["Mg", "2a", 0, 0, 0], ["Ir", "2d", 0.5, 0, 0.5], ["O", "4e", 0.1688, 0.0263, 0.258], ["O", "4e", 0.2554, 0.6961, 0.0445], ["O", "4e", 0.3565, 0.214, 0.0487]], "relaxed_in": "r²SCAN", "starting_structure": "a calculated one from the Alexandria database"}, "values": {"static_permittivity": 16.7, "electronic_permittivity": 5.26, "ionic_permittivity": 11.5, "refractive_index": 2.29, "principal_refractive_indices": [2.254, 2.308, 2.317], "birefringence": 0.063, "reflectance_below_the_gap": 0.154, "electronic_polarisability_Å3_per_formula_unit": 16.1, "static_permittivity_tensor": [[16.2, 0, -0.2], [0, 16.3, 0], [-0.2, 0, 17.6]], "electronic_permittivity_tensor": [[5.22, 0, -0.12], [0, 5.37, 0], [-0.12, 0, 5.18]], "born_charges_e": [{"site": "Ca", "mean": 2.45, "tensor": [[2.48, -0.15, -0.23], [-0.23, 2.46, 0.18], [0.14, 0.41, 2.4]]}, {"site": "Mg", "mean": 3.09, "tensor": [[3.01, -0.4, 0.53], [0.4, 3.18, -0.01], [-0.52, 0.14, 3.08]]}, {"site": "Ir", "mean": 6.24, "tensor": [[6.31, -0.29, -0.22], [-0.11, 6.23, -0.02], [-0.06, 0, 6.18]]}, {"site": "O1", "mean": -2.38, "tensor": [[-1.94, 0, -0.6], [-0.15, -1.67, 0.21], [-0.64, 0.28, -3.51]]}, {"site": "O2", "mean": -2.34, "tensor": [[-3.04, 0.83, 0.34], [0.86, -2.24, -0.31], [0.42, -0.18, -1.75]]}, {"site": "O3", "mean": -2.39, "tensor": [[-2.16, -0.93, 0.34], [-0.91, -3.25, 0.56], [0.37, 0.47, -1.76]]}], "infrared_active_frequencies_cm-1": [98, 114, 147, 157, 182, 185, 188, 208, 223, 280, 282, 304, 313, 315, 317, 328, 328, 332, 342, 369, 370, 390, 393, 406, 431, 434, 465, 617, 618, 630, 637, 638, 662], "permittivity_that_each_adds": [0.0, 0.21, 0.0, 0.08, 1.06, 0.79, 0.26, 0.75, 0.55, 0.01, 0.72, 0.87, 0.03, 0.15, 0.98, 0.25, 0.03, 0.46, 0.32, 1.01, 0.04, 0.47, 0.04, 0.79, 0.05, 0.03, 0.04, 0.53, 0.13, 0.44, 0.0, 0.37, 0.0], "other_optical_frequencies_cm-1": [159, 169, 169, 190, 196, 208, 213, 244, 249, 258, 303, 312, 366, 386, 430, 437, 438, 459, 578, 584, 592, 698, 727, 759], "highest_polar_longitudinal_frequency_cm-1": 762}, "ground_state": {"method": "r²SCAN", "program": "dft", "energy_above_hull_meV_per_atom": 0, "magnetic_order": "antiferromagnetic"}, "notes_on_the_results": {"notes": ["Of the 11.5 that the ions add to the mean permittivity, 1.06 comes from the vibration at 182 cm⁻¹ (kinetic energy 75% Ca and 15% O), 1.01 from that at 369 cm⁻¹ (71% O, 13% Mg and 12% Ir) and 0.98 from that at 317 cm⁻¹ (53% Mg, 32% O and 11% Ir). The lowest vibration that adds 0.1 or more is at 114 cm⁻¹ (71% Ir and 19% O), and adds 0.21. The polar vibrations' mean frequency, weighted by what each adds and taken over inverse squares, is 259 cm⁻¹.", "The lowest optical vibration's kinetic energy is 60% Ir, 20% O and 18% Ca, and the highest one's 100% O.", "Spin–orbit coupling may invert the bands, and these values, which leave it out, could then be far off.", "Where the gap without exact exchange is narrow or closed, as it is here, HSE06's electronic permittivity can be far off.", "The structure's symmetry forbids piezoelectricity.", "A comparison in PBEsol, with a U of 2.5 eV on Ir, on the crystal relaxed again, gave no result. In PBEsol+U the least direct gap is only 0.25 eV, under our limit of 0.3 eV, below which the response to a field may not be converged. That relaxation, and any run in PBEsol with phonons or Berry phases, count in this record's times, but not in its values.", "The remaining notes are on the crystal's structure and ground state.", "Without a U, the gap in r²SCAN of a compound with moments on an open d shell can be several times too narrow."]}, "run_times": {"this_property": ["r²SCAN finite-difference Γ-point phonons with their ground state (40 atoms, 90 k-points, spin-polarised): 63 min on 16 vCPUs (Intel Xeon).", "r²SCAN single point with Berry-phase polarisation, 61 runs (40 atoms, 5×5×5 k-mesh, spin-polarised): 47 s to 5.5 min each on 16 vCPUs, summing to 2.9 h.", "HSE06 single point (40 atoms, 16 k-points, spin-polarised): 79 s on 16 vCPUs (Intel Xeon).", "HSE06 DFPT permittivity and Born charges with their ground state (40 atoms, 16 k-points, further k-points of its own for the field's response, spin-polarised): 35 min on 32 vCPUs (Intel Xeon).", "PBEsol+U single point, 8 runs (40 atoms, spin-polarised): from 15 s (3×3×3 k-mesh) to 1.8 min (128 k-points) on 16 vCPUs (Intel Xeon), summing to 4.5 min.", "PBEsol+U search for the lowest filling of the orbitals (40 atoms, 8 k-points, spin-polarised, light settings): 2.0 min on 4 vCPUs (Intel Xeon).", "PBEsol+U relaxation (40 atoms, 48 k-points, spin-polarised, 5 steps): 56 s on 16 vCPUs (Intel Xeon).", "PBEsol+U single point with band energies, 3 runs (40 atoms, 90 k-points, spin-polarised): from 1.7 min (bands at 15 k-points) to 3.3 min (bands at 175 k-points) on 16 vCPUs (Intel Xeon), summing to 6.9 min.", "Together these used 86 vCPU-hours."]}}